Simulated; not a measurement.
{"material": "amorphous SiO₂/largely crystalline HfO₂ with an oxide layer of 50% La and 50% Tm", "family": "dipole layers between amorphous silica and largely crystalline hafnia", "design": {"dopant": "La", "codopant": "Tm", "share": 50}, "added_cations_1e14_per_cm2": {"La": 3.63, "Tm": 3.63}, "method": "Learned potentials made this structure. NEP89 quenched the two films, and PET-MAD relaxed them, and then, with every mass set to 25 u, melted the middle of the stack at 5000 K, held it at 3200 K for 4.5 ps, cooled it to 1400 K in 9 ps and then to 100 K, and relaxed it. r²SCAN in our DFT code at 500 eV (PAW, Γ point, dipole correction) then relaxed it for up to 12 steps, towards 0.12 eV/Å. Atoms tagged 0 stayed where the potentials put them, and those tagged 2 moved as one body. The undoped stacks' and crystalline oxides' values were calculated beforehand in our DFT code, with the same PAW files. A threshold shift is the vacuum step of a blank, which is the same stack with a layer of HfO₂, less this stack's. The learned potential is poor for open 4f shells, so it melted Lu in place of Tm, and only the DFT relaxation tells the two apart. There Tm is trivalent, with its 4f electrons held in the core, so their levels are left out of the gap.", "check_against_measurements": "This method missed its check: for six elements, differences between mean shifts were 0.32 V off, where 0.25 was allowed and predicting no change gives 0.44. That supports a large change's direction, and not its size. The other quantities are unchecked. No measured shift was compared for Tm.", "limits": "There is no silicon channel, gate metal or fixed charge, and the layer was put at the interface by hand. The potentials have no explicit long-range electrostatics. PET-MAD's energies favour large dipoles more than r²SCAN's do, so it probably exaggerates differences between layers. The slab's free faces can set its gap. The melt's height is fixed by an assumed volume for each oxide, which the added thickness mostly repeats.", "note": "This is one small glass. Its step scatters from glass to glass by 0.6 to 1.2 V, depending on the layer, so only the mean of many is a prediction. A state's shares are as our DFT code divides it among the atoms, and another division would give other shares.", "caution": "Some of these results are doubtful; see the notes after them.", "zero_of_the_shifts": "The blank only adds HfO₂ to HfO₂, which should shift nothing, yet its vacuum step lies 0.26 ± 0.05 V from that of the stack with no layer, for an unknown cause. So the zero of these shifts is unsure by about that much, and those from the blank were mostly more negative than the measured ones.", "threshold_shift_of_all_cells_V": {"mean": -0.441, "standard_error": 0.075, "cells": 128, "mean_from_the_stack_with_no_layer": -0.177}, "r2SCAN": {"vacuum_step_hafnia_less_silica_eV": -1.696, "slab_gap_eV": 3.972, "highest_filled_state_shares": {"O": 0.95, "Si": 0.03, "Hf": 0.01, "Tm": 0.0, "La": 0.01}, "lowest_empty_state_shares": {"O": 0.46, "Si": 0.0, "Hf": 0.53, "Tm": 0.0, "La": 0.0}, "threshold_shift_V": 0.278, "largest_force_left_eV_per_angstrom": 0.209, "dopants": {"La": {"effective_coordination_number": 5.35, "oxygen_bond_angstrom": 2.423, "share_of_its_oxygens_on_Si": 0.5, "share_of_its_oxygens_on_Hf": 0.58}, "Tm": {"effective_coordination_number": 5.62, "oxygen_bond_angstrom": 2.243, "share_of_its_oxygens_on_Si": 0.45, "share_of_its_oxygens_on_Hf": 0.6}}, "Si_O_Si_bridges": 40, "oxygens_on_one_Si": 16, "O_O_bonds": 0}, "structure_from_the_learned_potentials": {"cell_angstrom": [10.5, 10.5, 30.0], "elements": "O O O O O O Si O O O O O Si Si O O Si O O Si O O Si Si O O O Si O Si Si O O O O O Si O O O Si O O Si Si Si O Si Si Si Si Si O O Si Si O O O O O Si O O Si O O O O O O O Hf O Hf Hf O Hf Hf Hf O Hf O O O O O O O Hf Hf O Hf Hf O O O O Hf O O O Hf O O O O Hf O O O O O Hf O O O Hf Hf Hf O Hf O O O Hf Hf O O O O O O O O O O Hf Hf O O O Hf O Tm O Tm Tm O O O O O O O Tm O La O O O La La La", "tags": "11011101000011110100001111110101011001101010001011111001111110011000000121112121222212212121211121221121211211122111211112222122112212222121112211111111111111111111", "positions_angstrom": [[8.84, 4.608, 11.31], [5.493, 2.277, 15.933], [5.738, 10.232, 6.586], [5.449, 0.98, 18.458], [2.541, 5.617, 13.435], [3.453, 10.422, 11.046], [6.43, 6.566, 7.814], [3.989, 3.62, 12.397], [1.25, 0.537, 7.699], [0.655, 1.933, 5.578], [3.642, 8.702, 7.024], [6.142, 5.999, 9.336], [5.122, 2.671, 11.719], [5.117, 6.839, 10.326], [10.054, 1.31, 9.371], [1.785, 8.191, 12.233], [0.728, 7.141, 8.215], [4.708, 2.137, 10.263], [9.621, 7.134, 5.668], [8.644, 1.46, 8.553], [10.139, 5.967, 7.972], [3.02, 0.403, 5.906], [10.023, 5.033, 12.363], [9.256, 2.431, 13.406], [7.325, 9.957, 12.467], [9.741, 7.891, 11.629], [5.438, 8.764, 13.797], [3.919, 5.188, 12.761], [0.461, 9.756, 5.473], [6.506, 8.611, 12.538], [0.999, 1.764, 8.735], [4.376, 5.947, 11.42], [2.16, 6.698, 7.563], [1.035, 7.518, 9.733], [5.374, 1.53, 12.797], [4.944, 6.432, 7.1], [1.363, 0.512, 6.082], [7.878, 2.61, 9.481], [7.572, 7.533, 13.267], [7.773, 0.113, 8.327], [3.607, 0.997, 9.892], [8.379, 9.39, 6.156], [3.152, 3.673, 15.631], [7.14, 9.61, 7.214], [4.124, 10.233, 6.963], [3.674, 7.267, 7.735], [8.487, 7.803, 17.138], [10.28, 2.947, 6.563], [0.805, 7.371, 11.305], [9.19, 7.701, 13.114], [3.782, 2.152, 15.874], [7.957, 3.248, 10.972], [2.777, 8.111, 15.199], [0.056, 8.493, 7.619], [9.87, 8.713, 6.167], [2.074, 9.142, 16.207], [9.685, 6.175, 13.564], [3.132, 2.022, 17.402], [6.47, 3.592, 11.525], [0.689, 5.726, 11.522], [4.983, 5.526, 14.026], [9.252, 5.818, 6.616], [8.962, 2.128, 7.101], [5.893, 8.003, 11.168], [10.196, 10.292, 14.732], [9.746, 4.379, 5.972], [3.961, 7.389, 9.33], [6.796, 8.162, 7.877], [7.65, 5.815, 7.022], [4.055, 0.388, 8.457], [0.745, 3.134, 7.879], [2.2, 1.856, 9.766], [5.168, 6.64, 22.997], [10.301, 0.622, 18.602], [5.073, 9.479, 17.736], [6.318, 2.8, 17.785], [5.167, 2.756, 24.47], [8.316, 7.268, 19.099], [3.418, 4.052, 24.1], [1.133, 7.512, 18.86], [1.668, 2.757, 24.472], [6.919, 9.303, 24.098], [10.418, 0.274, 22.712], [6.918, 2.803, 22.516], [8.752, 3.643, 20.14], [5.17, 8.008, 24.468], [5.168, 10.449, 24.522], [3.24, 4.321, 18.9], [3.416, 2.802, 22.515], [2.001, 3.801, 17.426], [3.418, 9.303, 24.098], [0.9, 8.524, 17.152], [6.916, 4.052, 24.1], [0.128, 10.345, 20.48], [8.685, 0.64, 20.882], [5.804, 3.592, 19.606], [3.418, 0.275, 22.708], [7.853, 1.215, 18.43], [8.666, 6.639, 22.998], [10.421, 8.053, 22.511], [9.826, 8.696, 19.36], [7.297, 9.107, 19.089], [10.418, 9.3, 24.099], [1.542, 1.174, 20.881], [3.419, 5.525, 22.711], [7.6, 5.759, 15.463], [4.928, 9.431, 19.818], [1.667, 6.639, 22.996], [8.013, 2.783, 14.403], [10.076, 6.064, 18.755], [5.314, 1.339, 20.993], [8.668, 8.008, 24.469], [8.667, 10.449, 24.527], [6.755, 0.336, 20.095], [3.143, 7.258, 18.77], [0.129, 3.181, 16.844], [10.419, 2.8, 22.518], [8.754, 9.891, 17.704], [10.468, 4.967, 20.518], [7.132, 4.595, 20.693], [0.728, 3.528, 19.329], [5.169, 1.389, 22.997], [3.419, 8.052, 22.513], [1.668, 5.198, 24.523], [5.167, 5.199, 24.524], [9.573, 2.56, 18.445], [1.668, 1.389, 22.999], [8.669, 2.758, 24.473], [6.947, 5.853, 19.126], [4.968, 6.606, 20.823], [8.664, 5.198, 24.526], [6.916, 5.525, 22.71], [1.413, 6.336, 20.757], [6.921, 8.053, 22.512], [1.667, 8.007, 24.467], [6.92, 0.277, 22.71], [1.669, 10.448, 24.525], [3.662, 8.138, 20.484], [10.417, 4.053, 24.102], [3.233, 9.78, 17.146], [1.743, 8.991, 20.176], [8.705, 6.165, 20.93], [8.67, 1.39, 23.001], [10.416, 5.525, 22.712], [4.816, 5.753, 18.608], [10.083, 1.07, 13.751], [6.723, 7.677, 15.599], [6.33, 4.218, 14.983], [8.126, 3.561, 17.386], [5.529, 4.533, 16.985], [9.7, 8.842, 14.144], [5.261, 7.503, 17.11], [9.163, 0.117, 15.92], [1.244, 10.17, 15.188], [8.652, 2.14, 11.939], [3.156, 6.04, 15.309], [1.57, 5.646, 16.744], [3.179, 9.767, 13.135], [10.268, 3.733, 13.342], [3.633, 0.945, 14.86], [6.664, 9.752, 16.481], [6.615, 0.616, 14.332], [9.651, 5.278, 16.113], [3.489, 2.162, 19.895]]}, "structure_after_r2SCAN": {"cell_angstrom": [10.5, 10.5, 30.0], "elements": "O O O O O O Si O O O O O Si Si O O Si O O Si O O Si Si O O O Si O Si Si O O O O O Si O O O Si O O Si Si Si O Si Si Si Si Si O O Si Si O O O O O Si O O Si O O O O O O O Hf O Hf Hf O Hf Hf Hf O Hf O O O O O O O Hf Hf O Hf Hf O O O O Hf O O O Hf O O O O Hf O O O O O Hf O O O Hf Hf Hf O Hf O O O Hf Hf O O O O O O O O O O Hf Hf O O O Hf O Tm O Tm Tm O O O O O O O Tm O La O O O La La La", "tags": "11011101000011110100001111110101011001101010001011111001111110011000000121112121222212212121211121221121211211122111211112222122112212222121112211111111111111111111", "positions_angstrom": [[8.87, 4.359, 11.252], [5.087, 1.526, 15.842], [5.738, 10.232, 6.586], [5.077, 0.185, 18.302], [2.433, 5.372, 13.454], [3.308, 10.2, 10.987], [6.43, 6.566, 7.814], [4.105, 3.568, 12.535], [1.25, 0.537, 7.699], [0.655, 1.933, 5.578], [3.642, 8.702, 7.024], [6.142, 5.999, 9.336], [5.196, 2.577, 11.842], [5.077, 6.769, 10.314], [10.051, 1.332, 9.381], [1.551, 7.845, 12.28], [0.728, 7.141, 8.215], [4.697, 1.855, 10.517], [9.621, 7.134, 5.668], [8.644, 1.46, 8.553], [10.139, 5.967, 7.972], [3.02, 0.403, 5.906], [10.043, 4.674, 12.326], [9.17, 2.034, 13.321], [7.299, 9.708, 12.554], [9.578, 7.443, 11.55], [5.346, 8.441, 13.714], [3.857, 5.14, 12.811], [0.461, 9.756, 5.473], [6.469, 8.363, 12.518], [0.999, 1.764, 8.735], [4.331, 5.924, 11.476], [2.16, 6.698, 7.563], [1.005, 7.39, 9.756], [5.654, 1.746, 13.139], [4.944, 6.432, 7.1], [1.363, 0.512, 6.082], [7.8, 2.556, 9.425], [7.466, 7.184, 13.188], [7.773, 0.113, 8.327], [3.55, 0.853, 9.933], [8.379, 9.39, 6.156], [2.92, 3.217, 15.548], [7.14, 9.61, 7.214], [4.124, 10.233, 6.963], [3.674, 7.267, 7.735], [8.111, 6.998, 16.948], [10.28, 2.947, 6.563], [0.669, 7.037, 11.266], [9.098, 7.276, 13.065], [3.39, 1.614, 15.666], [7.912, 3.083, 10.938], [2.462, 7.701, 15.109], [0.056, 8.493, 7.619], [9.87, 8.713, 6.167], [1.75, 8.651, 16.187], [9.594, 5.762, 13.526], [2.677, 1.344, 17.127], [6.45, 3.544, 11.451], [0.691, 5.392, 11.465], [4.835, 5.462, 14.148], [9.252, 5.818, 6.616], [8.962, 2.128, 7.101], [5.871, 7.943, 11.095], [9.994, 9.874, 14.693], [9.746, 4.379, 5.972], [3.961, 7.389, 9.33], [6.796, 8.162, 7.877], [7.65, 5.815, 7.022], [4.055, 0.388, 8.457], [0.745, 3.134, 7.879], [2.214, 1.814, 9.766], [4.765, 5.731, 22.83], [9.926, -0.216, 18.458], [4.778, 8.684, 17.622], [5.969, 2.032, 17.661], [4.764, 1.847, 24.303], [7.946, 6.435, 18.893], [3.014, 3.143, 23.933], [0.762, 6.617, 18.567], [1.265, 1.848, 24.306], [6.516, 8.394, 23.931], [10.015, -0.636, 22.545], [6.514, 1.893, 22.349], [8.386, 2.796, 19.973], [4.767, 7.099, 24.301], [4.764, 9.539, 24.355], [2.892, 3.475, 18.8], [3.012, 1.892, 22.348], [1.63, 3.138, 17.313], [3.014, 8.394, 23.931], [0.591, 7.897, 17.044], [6.512, 3.143, 23.933], [-0.248, 9.45, 20.3], [8.302, -0.233, 20.735], [5.425, 2.773, 19.474], [3.014, -0.635, 22.542], [7.486, 0.407, 18.305], [8.262, 5.729, 22.831], [10.018, 7.144, 22.345], [9.441, 7.839, 19.16], [6.905, 8.295, 18.914], [10.015, 8.391, 23.932], [1.164, 0.276, 20.717], [3.016, 4.616, 22.544], [7.221, 4.994, 15.188], [4.541, 8.573, 19.67], [1.264, 5.729, 22.829], [8.041, 2.389, 14.428], [9.66, 5.213, 18.584], [4.907, 0.465, 20.828], [8.265, 7.098, 24.302], [8.264, 9.54, 24.36], [6.399, -0.481, 19.944], [2.792, 6.42, 18.59], [-0.179, 2.408, 16.699], [10.015, 1.891, 22.351], [8.365, 9.062, 17.504], [10.077, 4.146, 20.338], [6.772, 3.757, 20.531], [0.383, 2.716, 19.167], [4.766, 0.48, 22.831], [3.016, 7.142, 22.346], [1.264, 4.289, 24.356], [4.764, 4.289, 24.358], [9.244, 1.726, 18.272], [1.264, 0.479, 22.833], [8.266, 1.849, 24.306], [6.571, 5.034, 18.984], [4.551, 5.739, 20.669], [8.261, 4.289, 24.359], [6.513, 4.615, 22.544], [1.033, 5.472, 20.581], [6.518, 7.144, 22.346], [1.264, 7.098, 24.3], [6.517, -0.633, 22.543], [1.265, 9.539, 24.359], [3.234, 7.299, 20.319], [10.013, 3.143, 23.935], [2.94, 9.177, 17.151], [1.354, 8.105, 19.98], [8.31, 5.322, 20.771], [8.266, 0.481, 22.834], [10.012, 4.616, 22.545], [4.45, 4.917, 18.507], [9.918, 0.628, 13.671], [6.303, 6.891, 15.313], [5.795, 3.534, 14.743], [7.789, 2.724, 17.242], [5.245, 3.767, 16.87], [9.648, 8.416, 14.055], [4.788, 6.734, 16.853], [8.831, -0.421, 15.807], [0.962, 9.81, 15.334], [8.51, 1.88, 11.86], [2.896, 5.669, 15.443], [1.224, 5.074, 16.81], [3.019, 9.307, 13.03], [10.232, 3.32, 13.258], [3.142, 0.639, 14.449], [6.407, 8.985, 16.37], [6.631, 0.142, 14.483], [9.185, 4.364, 15.849], [3.087, 1.255, 19.671]]}, "notes_on_the_results": {"known_limit": "Where our DFT code holds a lanthanide's 4f shell in the core, it uses pslibrary's PAW files with an added f projector. That projector was set by agreement with VASP, so a repeat in VASP isn't wholly independent. "}, "run_times": ["melt and quench of 2 cells with the learned potential PET-MAD, 64 runs (164 atoms): 2,121 to 5,505 s each on 4 vCPUs (AMD EPYC, Intel Xeon).", "r²SCAN relaxation in our DFT code, 128 runs (164 atoms): 119 to 1,366 s each on 16 vCPUs (AMD EPYC, Intel Xeon).", "HSE06 single point in our DFT code, 4 runs (164 atoms): 464 to 1,400 s each on 16 vCPUs (AMD EPYC, Intel Xeon)."]}